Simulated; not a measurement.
{"molecule": "GaEt", "what": "How ethylgallium ionises, takes up an electron and breaks into ions, in the gas", "formula": "C2H5Ga", "ligands": {"Et": "ethyl"}, "about": "Each species is calculated as one molecule in vacuum, in its lowest form found. Molecules are chosen to fill series, and some have never been made.", "series": ["The ions of MEt, in the gas", "The ions of GaX, in the gas", "The ions of GaHₙEt, in the gas", "The ions of GaMeₙEt, in the gas", "The ions of GaEtₙ, in the gas", "The ions of GaEtClₙ, in the gas", "Ions by the loss of Et from MEt, in the gas", "Ions by the loss of X from GaX, in the gas", "Ions by the loss of Et from GaHₙEt, in the gas", "Ions by the loss of Et from GaMeₙEt, in the gas", "Ions by the loss of Et from GaEtₙ, in the gas", "Ions by the loss of Et from GaEtClₙ, in the gas"], "method": {"program": "PySCF 2.15.1, with density fitting. Our own code converges most of its orbitals, by direct minimisation, moves the atoms, and does some of its sums in a faster order.", "structures": "Relaxed in ωB97X-D3(BJ) and def2-TZVP (def2-SVP on C and H past 12 atoms), with core potentials beyond Kr, and with diffuse s and p functions for an anion. Differences of its forces gave the harmonic vibrations. Hirshfeld's charges and spins rest on spherical, spin-restricted Hartree–Fock atoms in their ground configurations, with fractional fillings.", "search": "A neutral's shapes, conformers and spins were searched with the learned potential OrbMol-v2, and then with DFT. Each ion was relaxed in its likely spins, first in def2-SVP, from the neutral's structure, from forms that the potential proposed and, with up to 8 atoms, from stretched and bent ones. It's the lowest form that any start reached, even if its bonds changed. Other isomers weren't searched for, and may lie lower.", "energies": "Differences of single points on those structures, with all electrons and scalar relativity (X2C), in x2c-TZVPPall with diffuse s, p and d functions (on H, x2c-TZVPall with a diffuse s). Each electronic state is the lowest found in ωB97X-D3(BJ), and the other methods start from it. Open shells are unrestricted, and so is a singlet where that was found to lower it. The main method is ωB97M-V, whose VV10 term is added after convergence, and B2GP-PLYP is a double hybrid. Each species has the spin that is lowest in ωB97M-V, unless all three other functionals put another lower. PBE0, and r²SCAN more so, tend to spread a hole or an extra electron too widely, which makes such ions too stable. An anion counts only if it holds its electron, in ωB97M-V and at its own structure, since the energy of one that doesn't depends on the basis.", "CCSD(T)": "On BHandHLYP's determinant of the same state, in x2c-QZVPPall with diffuse s to f functions (on H, x2c-TZVPPall with diffuse s and p). The empty orbitals are cut to the natural ones with fillings over about 10⁻⁴, and MP2 adds the rest. The valence is correlated, with the outer core of groups 1 to 12 and the filled d shell of groups 13 and 14. It isn't extrapolated to a complete basis.", "shared_terms": "Every method's value includes the same spin–orbit shift, from two-component X2C with Boettger's screening, in a split-valence basis, with 30% exact and 70% non-collinear Slater exchange, whose spin part is scaled where a transition metal's spin would otherwise change. In tests that scaling itself lowered a state by up to 0.14 eV (2% of an ionisation energy), and which states had it isn't recorded. The shift can also miss much of a degenerate level's lowering, which matters most in small radicals of heavy metals. Adiabatic values and thresholds are for 0 K, with the same unscaled zero-point energies. Vertical ones have none. An affinity is positive where the anion lies below the neutral.", "neutrals_whose_search_was_refined_in_PBE0-D3(BJ)_in_dft": ["GaEt", "C2H5"]}, "checks_against_measurements": ["On 58 measured vertical ionisation energies of main-group molecules (all closed-shell, and mostly halides, hydrides and organics), ωB97M-V is off by a mean of 0.14 eV (1.3%), which passes the limit of 3% that was set beforehand, as do its trends. Its mean signed error is -0.7%, and its largest is 0.64 eV. Its differences between related molecules are 8% off, and 123 of the 123 that are clearly not zero have the right sign. The other methods' mean errors are PBE0-D3(BJ) 2.6% on 58, r²SCAN-D4 3.9% on 58, B2GP-PLYP-D3(BJ) 1.5% on 58, CCSD(T) 0.8% on 57.", "On 34 measured adiabatic ionisation energies of main-group molecules (mostly small hydrides, halides and alkyls, and none of Ga, In, Sn or Zn), ωB97M-V is off by a mean of 0.16 eV (1.6%), which passes the limit of 3% that was set beforehand, as do its trends. It had no case like this one, so this counts as unchecked.", "On 16 measured thresholds of dissociative ionisation (of halomethanes, three hydrides and three carbonyls), ωB97M-V is off by a mean of 0.25 eV (2.1%), which passes the limit of 3% that was set beforehand, as do its trends. It had no case like this one, so this counts as unchecked.", "Vertical affinities and the other thresholds have no check of their own."], "check_of_the_search": "120 of these molecules, of up to 25 atoms, were drawn at random and calculated again from other starts, with twice the search. Of 63 main-group ones, 59 kept their ionisation energies and adiabatic affinity within 0.05 eV (about 0.5% of an ionisation energy), and in 1 a value changed by over 0.2 eV or only one search found the ion. Of 57 with a transition metal, 54 kept their ionisation energies and adiabatic affinity within 0.05 eV (about 0.5% of an ionisation energy), and in none a value changed by over 0.2 eV or only one search found the ion.", "check_in_a_second_code": "Psi4 1.11 repeated ωB97M-V's single points for 56 small molecules drawn at random, from its own first guess and with no search for the electronic state. Of 99 adiabatic ionisation energies and affinities, 88 agree within 0.02 eV (about 0.2% of an ionisation energy, or 1% of an affinity), and 9 differ by over 0.1 eV. In 8 of those Psi4's total energies are the higher, as they would be if it stopped in a higher state. The median difference is 0.3 meV. ", "doubts": ["One determinant may give only part of the spin–orbit lowering of the free Ga⁻, so thresholds that produce it may be too high."], "ionisation": {"vertical_ionisation_energy": {"eV": {"ωB97M-V": 7.6, "PBE0-D3(BJ)": 7.48, "r²SCAN-D4": 7.48, "B2GP-PLYP-D3(BJ)": 7.56, "CCSD(T)": 7.69}, "agreement": "They agree on its sign, and span 0.21 eV (3% of ωB97M-V's).", "of_which_eV": {"spin–orbit": 0.0}}, "adiabatic_ionisation_energy": {"eV": {"ωB97M-V": 7.38, "PBE0-D3(BJ)": 7.26, "r²SCAN-D4": 7.25, "B2GP-PLYP-D3(BJ)": 7.33, "CCSD(T)": 7.47}, "agreement": "They agree on its sign, and span 0.22 eV (3% of ωB97M-V's).", "of_which_eV": {"zero-point": 0.0, "spin–orbit": 0.0}}, "the_ion's_relaxation_from_the_neutral's_structure_in_ωB97M-V_eV": -0.22, "the_orbital_that_is_emptied_in_ωB97M-V": {"percent_on": {"C 2p": 37, "Ga 4p": 26, "Ga 4s": 23, "H 1s": 6, "beyond the free atoms' filled and partly filled shells": 5}, "rms_radius_Å": 1.9, "without_that_electron_it_is_a": "doublet"}}, "attachment": {"notes": ["At the neutral's structure, GaEt⁻ isn't bound in these calculations, so no vertical affinity is given.", "The lowest form found of GaEt⁻ doesn't hold its electron in ωB97M-V."]}, "breaking": {"a_threshold_is": "The least energy that an electron has to bring, for two parts at rest in their lowest forms. An ion can appear later than that, since no barrier or rate of breaking is calculated, and attachment happens only at the molecule's resonances, which aren't calculated either. A negative threshold means that the step gives out energy. To break a bond into neutrals or an ion pair, an electron usually has to excite the molecule first, which can take several eV more than the energy given. Only the breaks that are listed were calculated, and another, such as one within a ligand or the loss of H2 or HX, may need less.", "breaks": [{"parts": [{"species": "Ga", "name": "gallium atom", "spins": {"Ga": "doublet", "Ga⁺": "singlet", "Ga⁻": "triplet"}, "in_ωB97M-V_eV": {"adiabatic ionisation energy": 5.92, "adiabatic electron affinity": 0.18}}, {"species": "C2H5", "name": "ethyl radical", "spins": {"C2H5": "doublet", "C2H5⁺": "singlet", "C2H5⁻": "singlet"}, "in_ωB97M-V_eV": {"adiabatic ionisation energy": 7.99, "adiabatic electron affinity": -0.24}}], "thresholds": [{"bond dissociation energy at 0 K": "GaEt → Ga + C2H5", "eV": {"ωB97M-V": 2.39, "PBE0-D3(BJ)": 2.33, "r²SCAN-D4": 2.21, "B2GP-PLYP-D3(BJ)": 2.4, "CCSD(T)": 2.43}, "agreement": "They agree on its sign, and span 0.22 eV (9% of ωB97M-V's).", "of_which_eV": {"zero-point": -0.1, "spin–orbit": -0.07}}, {"dissociative ionisation": "e⁻ + GaEt → Ga⁺ + C2H5 + 2 e⁻", "eV": {"ωB97M-V": 8.31, "PBE0-D3(BJ)": 8.36, "r²SCAN-D4": 8.37, "B2GP-PLYP-D3(BJ)": 8.35, "CCSD(T)": 8.41}, "agreement": "They agree on its sign, and span 0.10 eV (1% of ωB97M-V's).", "of_which_eV": {"zero-point": -0.1, "spin–orbit": 0.0}, "dissociation_energy_of_GaEt⁺_into_these_in_ωB97M-V_eV": 0.93}, {"dissociative ionisation": "e⁻ + GaEt → Ga + C2H5⁺ + 2 e⁻", "eV": {"ωB97M-V": 10.39, "PBE0-D3(BJ)": 10.49, "r²SCAN-D4": 10.49, "B2GP-PLYP-D3(BJ)": 10.49, "CCSD(T)": 10.52}, "agreement": "They agree on its sign, and span 0.13 eV (1% of ωB97M-V's).", "of_which_eV": {"zero-point": -0.06, "spin–orbit": -0.07}, "dissociation_energy_of_GaEt⁺_into_these_in_ωB97M-V_eV": 3.01}, {"dissociative attachment": "e⁻ + GaEt → Ga⁻ + C2H5", "eV": {"ωB97M-V": 2.22, "PBE0-D3(BJ)": 1.99, "r²SCAN-D4": 1.79, "B2GP-PLYP-D3(BJ)": 2.23, "CCSD(T)": 2.18}, "agreement": "They agree on its sign, and span 0.44 eV (20% of ωB97M-V's).", "of_which_eV": {"zero-point": -0.1, "spin–orbit": -0.02}}, {"dissociative attachment": "e⁻ + GaEt → Ga + C2H5⁻", "eV": {"ωB97M-V": 2.64, "PBE0-D3(BJ)": 2.71, "r²SCAN-D4": 2.65, "B2GP-PLYP-D3(BJ)": 2.74, "CCSD(T)": 2.66}, "agreement": "They agree on its sign, and span 0.10 eV (4% of ωB97M-V's).", "of_which_eV": {"zero-point": -0.14, "spin–orbit": -0.07}}, {"ion pair": "e⁻ + GaEt → Ga⁺ + C2H5⁻ + e⁻", "eV": {"ωB97M-V": 8.55, "PBE0-D3(BJ)": 8.75, "r²SCAN-D4": 8.81, "B2GP-PLYP-D3(BJ)": 8.69, "CCSD(T)": 8.63}, "agreement": "They agree on its sign, and span 0.26 eV (3% of ωB97M-V's).", "of_which_eV": {"zero-point": -0.14, "spin–orbit": 0.0}}]}], "notes": ["In ωB97M-V the lowest dissociative ionisation here is e⁻ + GaEt → Ga⁺ + C2H5 + 2 e⁻, at 8.31 eV. It's the lowest in the other methods too.", "In ωB97M-V the lowest dissociative attachment here is e⁻ + GaEt → Ga⁻ + C2H5, at 2.22 eV. It's the lowest in the other methods too."]}, "structures": [{"species": "GaEt", "spin": "singlet", "in_ωB97X-D3(BJ)": {"parts": [{"part": "Ga", "count": 1, "Hirshfeld_charge_e": 0.23}, {"part": "Et", "count": 1, "distances_Å": {"Ga–C": 2.031}, "Hirshfeld_charge_e": -0.23}], "zero_point_energy_eV": 1.722, "harmonic_wavenumbers_cm⁻¹": "134 149 487 510 894 930 1009 1206 1252 1420 1448 1501 1519 3028 3034 3069 3095 3097", "atoms_Å": "Ga 0.000 0.000 0.000; C -0.939 1.577 -2.281; C 0.329 0.842 -1.819; H -1.794 0.896 -2.358; H -1.227 2.366 -1.576; H -0.822 2.052 -3.260; H 1.177 1.537 -1.765; H 0.611 0.070 -2.547"}}, {"species": "GaEt⁺", "spin": "doublet", "⟨S²⟩_in_ωB97M-V": 0.76, "starts_relaxed": {"by the learned potential": 10, "by DFT": 3}, "in_ωB97X-D3(BJ)": {"parts": [{"part": "Ga", "count": 1, "Hirshfeld_charge_e": 0.74, "Hirshfeld_spin": 0.42}, {"part": "Et", "count": 1, "distances_Å": {"Ga–C": 2.175}, "Hirshfeld_charge_e": 0.26, "Hirshfeld_spin": 0.58}], "zero_point_energy_eV": 1.719, "harmonic_wavenumbers_cm⁻¹": "150 191 280 602 850 888 1030 1103 1223 1406 1452 1471 1494 3040 3093 3118 3158 3181", "atoms_Å": "Ga 0.000 0.000 0.000; C -1.017 1.625 -2.273; C 0.283 0.947 -1.938; H -1.848 0.924 -2.374; H -1.281 2.412 -1.565; H -0.888 2.107 -3.251; H 1.135 1.589 -1.706; H 0.557 0.072 -2.531"}}], "run_times": ["ωB97X-D3(BJ) relaxations of a neutral species, with its vibrations, and its single points in four functionals and with spin–orbit coupling, and its ions at that structure, its Hartree–Fock orbitals and its dipole in small fields, in PySCF, 3 runs (1 to 8 atoms): 36 to 229 s each on 4 vCPUs (AMD EPYC).", "CCSD(T) in a quadruple-zeta basis, in PySCF, 2 runs (8 atoms): 131 to 161 s each on 8 vCPUs (AMD EPYC).", "search over the ions' shapes, conformers and spins, with the learned potential OrbMol-v2, 2 runs (7 to 8 atoms): 15 to 40 s each on 4 vCPUs (AMD EPYC).", "ωB97X-D3(BJ) relaxations of a cation, with its vibrations, and its single points in four functionals and with spin–orbit coupling, in PySCF, 3 runs (1 to 8 atoms): 10 to 373 s each on 4 vCPUs (AMD EPYC, Intel Xeon).", "ωB97X-D3(BJ) relaxations of an anion, in PySCF (8 atoms): 283 s on 4 vCPUs (AMD EPYC).", "CCSD(T) in a quadruple-zeta basis, in PySCF, 6 runs (1 to 7 atoms): 9 to 39 s each on 4 vCPUs (AMD EPYC).", "ωB97X-D3(BJ) relaxations of an anion, with its vibrations, and its single points in four functionals and with spin–orbit coupling, in PySCF, 2 runs (1 to 7 atoms): 19 to 101 s each on 4 vCPUs (AMD EPYC, Intel Xeon)."]}